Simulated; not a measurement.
{"material": "amorphous Si₇₃Al₂₂Ti₅ oxynitride with 24% N", "family": "silicate, aluminate and oxynitride glasses", "design": {"Al": 22, "Mg": 0, "Sr": 0, "La": 0, "Y": 0, "Sc": 0, "Ta": 0, "Ti": 5, "nitrogen": 24}, "nominal_atomic_percent": {"Si": 27.16, "Al": 8.19, "Ti": 1.86, "O": 47.72, "N": 15.07}, "method": "A learned potential (a NEP fitted to r²SCAN) cooled 16 melts of about 400 atoms from 3982 K at 7 K/ps in LAMMPS. Anions were kept from pairing in the melts, and any percentage of N in the name is of the anions. The densities and neighbours are the potential's, at 300 K, over the 16 that stayed amorphous. The mean coordination counts the anions around a cation, which lie within 2.4 Å of Al, 2.1 Å of Si and 2.55 Å of Ti, or 0.1 Å more for nitrogen. The neighbours are counted in the same way. The rest are means over small cells, which the potential quenched faster. r²SCAN in the DFT code relaxed the atoms without spin, in a cell whose volume the potential had set, and HSE06 was run on the result. A gap lies between a cell's highest filled and lowest empty levels at Γ, so tail and defect states count. The formation energy is from the elements' crystals and O₂ and N₂ molecules, with no correction. The quench is many orders of magnitude faster than any real melt's, and the glass has no hydrogen or pores, so a deposited film may be denser or lighter. This composition may crystallise, unmix or lose nitrogen when it is really melted.", "check_against_measurements": {"summary": "This method's density was compared with 56 measurements on bulk silicate, aluminate and oxynitride glasses, of which 23 were new after the potential's last refit. It was 4% low on average and 11% low at worst, in the only glass with Ta, and a change between two glasses was off by 3.7% (root mean square). Only one glass had Ti, and every one with nitrogen also had Mg, Sr, Sc, Y or La. The number density is the same quantity over the known mean mass, so it has the same errors. No deposited film was compared, and nor was any gap, formation energy or coordination number.", "properties": {"density": {"bar": "met", "least_change_taken_as_resolved": "8%"}, "number density": {"bar": "met", "least_change_taken_as_resolved": "8%"}}}, "density_g_per_cm3": {"mean": 2.617, "standard_error": 0.006}, "atoms_per_nm3": {"mean": 76.975, "standard_error": 0.186}, "mean_coordination": {"mean": 4.078, "standard_error": 0.005}, "formation_energy_ev_per_atom": {"mean": -2.45, "standard_error": 0.009}, "r2scan_gap_ev": {"mean": 2.486, "standard_error": 0.215}, "hse06_gap_ev": {"mean": 3.675, "standard_error": 0.205}, "each_glass_density_g_per_cm3": [2.626, 2.601, 2.588, 2.629, 2.622, 2.622, 2.608, 2.634, 2.659, 2.623, 2.627, 2.589, 2.588, 2.61, 2.581, 2.665], "neighbours": {"Al": {"O": {"number": 3.099, "distance_angstrom": 1.819}, "N": {"number": 1.073, "distance_angstrom": 1.885}}, "Si": {"O": {"number": 2.729, "distance_angstrom": 1.638}, "N": {"number": 1.272, "distance_angstrom": 1.729}}, "Ti": {"O": {"number": 3.261, "distance_angstrom": 1.962}, "N": {"number": 1.521, "distance_angstrom": 2.002}}}, "small_cells": {"asked": 6, "relaxed": 6, "with_hse06": 6, "whose_relaxation_ended_early": 0, "with_crystalline_order": 0}, "run_times": ["a learned potential's quench at 7 K/ps in LAMMPS, 4 melts to a run, 4 runs (398 to 403 atoms): 4,906 to 4,981 s each on 4 vCPUs (AMD EPYC).", "a learned potential's quench of 6 small cells in LAMMPS (78 atoms): 267 s on 4 vCPUs (AMD EPYC).", "r²SCAN relaxation, 6 runs (78 atoms): 17 to 61 s each on 16 vCPUs (AMD EPYC, Intel Xeon).", "r²SCAN single point, 6 runs (78 atoms): 6 to 9 s each on 16 vCPUs (AMD EPYC, Intel Xeon).", "HSE06 single point, 6 runs (78 atoms): 12 to 44 s each on 16 vCPUs (AMD EPYC, Intel Xeon)."]}